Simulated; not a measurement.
{"formula": "K3HPo", "space_group": "Pm-3m", "property": "orbital make-up of the electronic states", "method": {"name": "r²SCAN+rVV10, with Löwdin's projections of the states", "program": "our DFT code", "known_error": "In our tests on 61 crystals, our DFT code and VASP agreed within 0.05 eV on a centre and 1 point on a share nine times in ten, but another choice of orbitals often changes a share by 10 to 60% of itself, and typically moves a centre by 0.1 eV, or by 0.3 for an early metal's d and 0.7 for a metal's p."}, "notes": ["Our DFT code projects the states on free atoms' orbitals, made orthogonal by Löwdin's method, and our own script averages over energy, so counts and shares are approximate.", "A shell's centre is the mean energy of the middle 80% of its filled states, over all its element's atoms, and its marks are the means around their 10% and 90% points. Its count includes its share of the bonds, so a formally empty shell has one too.", "Energies are from the valence-band top, and states are counted down to −12 eV, or −17 for K 3p and Po 6p. A shell may have gaps between its marks, so its centre is a mean and needn't be a level. Weight in a distant band can pull a mark far out, and the centre too.", "The shares of the highest filled and the lowest empty state are means over any states that are degenerate with them. Those within 0.3 eV can differ, since a flatter band nearby can outweigh that state.", "These states are calculated without spin–orbit coupling, which would split Po 6p.", "The remaining notes are on the crystal's structure and ground state.", "Nearly all the compounds of Po from which the hull is built are copies of like elements' compounds, so a missing competing phase is likelier than usual.", "Without spin–orbit coupling, the gap in r²SCAN+rVV10 of a compound of Pb, Bi or Po can be far wider than the real one, as it is in PbTe and Bi₂Te₃.", "With spin–orbit coupling a gap in r²SCAN+rVV10 is usually too narrow, so it needn't be nearer the real one than the gap without."], "caution": "Some of these results are doubtful; see the notes after them.", "structure": {"cell": {"a": 5.375}, "sites": [["K", "3c", 0, 0.5, 0.5], ["H", "1b", 0.5, 0.5, 0.5], ["Po", "1a", 0, 0, 0]], "relaxed_in": "r²SCAN+rVV10", "starting_structure": "a guess, made by putting other elements into another crystal's structure, with its cell estimated from like compounds, by learned potentials and a fit to DFT's volumes"}, "values": {"filled_shells": {"K 3p": {"electrons_per_atom": 6.0, "centre_eV": -13.82, "lower_mark_eV": -14.0, "upper_mark_eV": -13.7}, "H 1s": {"electrons_per_atom": 1.6, "centre_eV": -1.42, "lower_mark_eV": -1.9, "upper_mark_eV": -0.7}, "Po 6p": {"electrons_per_atom": 5.3, "centre_eV": -0.48, "lower_mark_eV": -0.9, "upper_mark_eV": -0.1}}, "shares_within_0.3_eV_of_the_valence_band_top_percent": {"Po 6p": 95, "the rest": 4}, "shares_within_0.3_eV_of_the_conduction_band_bottom_percent": {"H 1s": 10, "Po 6p": 2, "the rest": 88}, "shares_of_the_highest_filled_state_percent": {"Po 6p": 98, "the rest": 2}, "shares_of_the_lowest_empty_state_percent": {"H 1s": 18, "the rest": 82}}, "ground_state": {"method": "r²SCAN+rVV10", "program": "our DFT code", "energy_above_hull_meV_per_atom": 0, "magnetic_order": "none"}, "notes_on_the_results": {"notes": ["The highest energy at which K 3p holds most of the states is −13.61 eV, and the next band begins 2.55 eV above that.", "The rest of the states lies in shells that aren't named, such as most elements' outer s, or in no orbital, as between the atoms. At the conduction-band bottom it is so large that the named shells are a poor description. Most metals' empty p shells aren't projected on, so their neighbours' counts and shares take in part of that weight."]}, "run_times": {"this_property": ["Our DFT code, r²SCAN+rVV10 single point with density of states (5 atoms, 5×5×5 k-mesh, 11×11×11 k-mesh for the density of states): 16 s on 4 vCPUs (Intel Xeon)."]}}